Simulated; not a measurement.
{"formula": "GaAlTeO6", "space_group": "P4_2nm", "property": "lattice thermal conductivity", "of": {"temperature_K": 300}, "method": {"name": "the phonons' Boltzmann equation with three-phonon, four-phonon and isotope scattering, and wave-like tunnelling between branches, on forces from r²SCAN", "program": "The DFT code, phono3py 4.13 and FourPhonon 1.3, with our own scripts for the force constants", "known_error": "In our test of r²SCAN near 300 K on 44 crystals that are bonded in three dimensions, it lay typically 13% above single crystals' measured values and 50% above polycrystals', and one in ten was off by a factor of 2."}, "notes": ["Ga and Al are ordered here on sites with like surroundings, over which a real sample may mix them at random. The conductivity is the ordered model's. Scattering by disorder is left out, so the disordered alloy's may be several times lower, above all where it mixes unlike masses.", "The conductivity is a mean over directions, for the perfect lattice as it is at 0 K, whether or not that survives to this temperature.", "The force constants were fitted to the forces in 78 randomly displaced supercells, with Born charges found by perturbation theory with r²SCAN.", "The strongest bonds set the cubic forces' share, which says little of a loosely held atom.", "The carriers' medians are weighted by the heat that each mode carries, and that of the free path needn't be the product of the other two. These medians follow whichever modes still carry the heat, so more scattering can raise them.", "Branches are counted from the lowest at each wavevector.", "The phonons' mesh has 405 wavevectors, and a listed mode's share of the heat is that of all its equivalent wavevectors together. The modes nearest Γ also stand for the longer waves that the mesh misses, so their shares, and those of the lowest frequencies, depend on the mesh.", "Tunnelling between branches is in the conductivity, and is left out of the shares of the heat and of the medians.", "The grains' walls are taken to scatter every phonon. The values by axis within one grain include tunnelling.", "Wavevectors q are in the reciprocal axes of the conventional cell.", "The values leave out spin–orbit coupling.", "The remaining notes are on the crystal's structure and ground state.", "The gap in r²SCAN is typically 20 to 30% too narrow, by our tests."], "values": {"conductivity_W_per_m_K": 24, "conductivity_by_axis_W_per_m_K": {"a": 23, "b": 23, "c": 25}, "isotopically_pure_conductivity_W_per_m_K": 24, "conductivity_in_100_nm_grains_W_per_m_K": 12, "conductivity_by_axis_within_one_100_nm_grain_W_per_m_K": {"a": 12, "b": 12, "c": 12}, "frequency_below_which_heat_is_carried_in_100_nm_grains_cm-1": {"50%": 132, "90%": 293}, "percent_of_heat_by_the_lowest_three_branches_in_100_nm_grains": 60, "lattice_thermal_diffusivity_mm2_per_s": 8.3, "isochoric_heat_capacity_MJ_per_m3_K": 2.85, "heat_carriers": {"median_free_path_nm": 88, "median_speed_km_per_s": 4.4, "median_lifetime_ps": 17, "percent_of_heat_capacity_that_carries_half_the_heat": 0.95}, "frequency_below_which_heat_is_carried_cm-1": {"50%": 95, "90%": 204}, "percent_of_heat_by_frequency_cm-1": {"0 to 50": 15, "50 to 100": 39, "100 to 150": 25, "150 to 200": 11, "200 to 250": 3, "250 to 300": 2, "over 300": 5}, "percent_of_heat_by_branch": {"1": 34, "2": 18, "3": 24, "4": 5, "5": 7, "6": 1, "7 to 54": 12}, "modes_that_carry_the_most_heat": [{"branch": 3, "at": "q = (1/9, 0, 1/5)", "equivalent_wavevectors": 8, "frequency_cm-1": 91, "speed_km_per_s": 8.0, "lifetime_ps": 27, "percent_of_heat": 5.3}, {"branch": 3, "at": "q = (0, 0, 1/5)", "equivalent_wavevectors": 2, "frequency_cm-1": 68, "speed_km_per_s": 8.9, "lifetime_ps": 76, "percent_of_heat": 4.9}, {"branch": 3, "at": "q = (1/9, 0, 0)", "equivalent_wavevectors": 4, "frequency_cm-1": 59, "speed_km_per_s": 7.1, "lifetime_ps": 46, "percent_of_heat": 4.3}, {"branch": 1, "at": "q = (1/9, 0, 0)", "equivalent_wavevectors": 4, "frequency_cm-1": 39, "speed_km_per_s": 4.7, "lifetime_ps": 93, "percent_of_heat": 3.8}, {"branch": 1, "at": "q = (1/9, 1/9, 0)", "equivalent_wavevectors": 4, "frequency_cm-1": 39, "speed_km_per_s": 3.4, "lifetime_ps": 180, "percent_of_heat": 3.2}, {"branch": 1, "at": "q = (1/9, 1/9, 1/5)", "equivalent_wavevectors": 8, "frequency_cm-1": 52, "speed_km_per_s": 3.9, "lifetime_ps": 74, "percent_of_heat": 3.0}, {"branch": 1, "at": "q = (1/9, 0, 1/5)", "equivalent_wavevectors": 8, "frequency_cm-1": 50, "speed_km_per_s": 4.4, "lifetime_ps": 47, "percent_of_heat": 2.8}, {"branch": 1, "at": "q = (2/9, 1/9, 1/5)", "equivalent_wavevectors": 16, "frequency_cm-1": 80, "speed_km_per_s": 4.6, "lifetime_ps": 24, "percent_of_heat": 2.2}], "heat_capacity_weighted_anharmonic_linewidth_percent_of_frequency": 0.85, "cubic_forces_at_classical_thermal_displacements_percent_of_harmonic": 11, "four_phonon_percent_of_heat_carrying_phonons_scattering": 2, "tunnelling_percent_of_conductivity": 1}, "structure": {"cell": {"a": 4.506, "c": 8.854}, "sites": [["Ga", "2a", 0, 0, 0], ["Al", "2a", 0, 0, 0.3303], ["Te", "2a", 0, 0, 0.6654], ["O", "4c", 0.1907, 0.1907, 0.4973], ["O", "4c", 0.1965, 0.1965, 0.1697], ["O", "4c", 0.1988, 0.1988, 0.8283]], "relaxed_in": "r²SCAN", "starting_structure": "a calculated one from the Alexandria database"}, "ground_state": {"method": "r²SCAN", "program": "dft", "energy_above_hull_meV_per_atom": 3, "magnetic_order": "none"}, "notes_on_the_results": {"notes": ["The conductivity would be 2% higher without four-phonon scattering, and 1% higher in the relaxation-time approximation.", "Our own correction for the longest sound waves, which phono3py's mesh samples poorly, gives 15% of the conductivity.", "By the fitted force constants, the lowest optical mode at Γ is 132 cm⁻¹, moving the atoms mostly perpendicular to c, with 52% of its kinetic energy on Te and 39% on Ga; and the lowest mode of the waves that double the cell, at Z, is 82 cm⁻¹, moving the atoms mostly perpendicular to c, with 43% of its kinetic energy on Te, 26% on Ga and 24% on O. A mode can be low because its atoms are heavy, so these shares needn't show which atom is held most loosely.", "A separate calculation of its harmonic spectrum, by frozen waves, found no imaginary mode at its own wavevectors."]}, "run_times": {"this_property": ["Drawing of randomly displaced supercells: 3 s on 4 vCPUs (AMD EPYC).", "r²SCAN single point, 24 runs: from 11 s (54 atoms, 6 k-points) to 22 s (72 atoms, 4 k-points) on 4 vCPUs (AMD EPYC), summing to 7.1 min.", "r²SCAN single point, 58 runs: from 8 s (54 atoms, 12 k-points) to 18 s (90 atoms, 2×2×2 k-mesh) on 16 vCPUs, summing to 12 min.", "r²SCAN DFPT permittivity and Born charges with their ground state (18 atoms, 72 k-points, further k-points of its own for the field's response): 33 s on 16 vCPUs (AMD EPYC).", "phono3py and FourPhonon, phonon Boltzmann transport with three-phonon scattering and randomly sampled four-phonon processes, after a fit of force constants to given forces (18 atoms, 405 three-phonon q-points): 3.0 min on 16 vCPUs (Intel Xeon).", "Together these used 4.6 vCPU-hours."]}}